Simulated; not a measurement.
{"subject": "cubic SrTiO₃ with Hf on 6.25% of the Ti sites (1.0×10²¹ cm⁻³)", "series": ["Dopants on 6.25% of the Ti sites of cubic SrTiO₃ (1.0×10²¹ cm⁻³)", "Hf on Ti in cubic SrTiO₃"], "host": {"name": "cubic SrTiO₃", "space_group": "Pm-3m", "conventional_vectors_ang": {"a": [3.907, 0.0, 0.0], "b": [0.0, 3.907, 0.0], "c": [0.0, 0.0, 3.907]}, "about": "Its lattice was relaxed beforehand in our DFT code, with r²SCAN. It's kept cubic, as at room temperature, though its octahedra would turn at 0 K.", "conduction_edge_at": "Γ", "valence_edge_at": "R"}, "cell": {"about": "One neutral dopant in a periodic cell with the undoped lattice, so the dopants form an ordered array, all of them substitutional, with no pairs, clusters or compensating defects. It doesn't show whether so much can be dissolved, or how much of it would be active in a real sample. In particular, one neutral dopant can't form a negative DX centre by taking another's electron.", "formula": "Sr16Ti15O48Hf", "nearest_dopants_apart_ang": 11.1, "vectors_ang": [[0.0, 7.813, 7.813], [7.813, 0.0, 7.813], [7.813, 7.813, 0.0]]}, "structure": {"method": "r²SCAN in VASP 6.6.1 (our patched build), on a k-mesh of 3×3×3, through Γ, with our own optimiser. PBEsol first relaxed 6 starts with no symmetry in a cell of 80 atoms: the dopant on its site, with its neighbours moved out or in, with a bond broken in either of two ways, and shaken. r²SCAN then relaxed the lowest few there, each with the symmetry that it nearly had, and the best once more with no symmetry and a bond stretched. A form with less symmetry is taken only if it's lower by about 0.03 eV. In r²SCAN, a dopant whose valence differs from the replaced atom's began with a moment, and unless one is given lost it, or was lower without it. A hybrid's own relaxation, which wasn't run, might trap a carrier that this leaves free.", "site": "Ti site, beside 6 O", "point_group": "m-3m", "keeps_the_site's_symmetry": true, "dopant's_move_ang": 0.0, "bonds_ang": ["O 2.021", "O 2.021", "O 2.021", "O 2.021", "O 2.021", "O 2.021"], "the_replaced_atom's_bonds_ang": ["O 1.953", "O 1.953", "O 1.953", "O 1.953", "O 1.953", "O 1.953"], "atoms_near_the_dopant_ang": ["Hf 0.000 0.000 0.000", "O -2.021 0.000 0.000", "O 0.000 -2.021 0.000", "O 0.000 0.000 -2.021", "O 0.000 0.000 2.021", "O 0.000 2.021 0.000", "O 2.021 0.000 0.000", "Sr -1.976 -1.976 -1.976", "Sr 1.976 1.976 -1.976", "Sr 1.976 -1.976 1.976", "Sr 1.976 1.976 1.976", "Sr -1.976 -1.976 1.976", "Sr -1.976 1.976 -1.976", "Sr -1.976 1.976 1.976", "Sr 1.977 -1.976 -1.976", "Ti 0.000 0.000 3.932", "Ti 0.000 3.932 0.000", "Ti -3.932 0.000 0.000", "Ti 3.932 0.000 0.000", "Ti 0.000 -3.932 0.000", "Ti 0.000 0.000 -3.932"], "notes": ["Some starts went lower by distorting the host throughout the cell, and those forms weren't taken."]}, "lattice_strain": {"method": "r²SCAN in VASP 6.6.1 (our patched build): the doped cell's stress, less the undoped cell's and corrected for the plane waves' cutoff and the forces left on its atoms, over the host's stiffness. This is the strain that would free the cell, to first order, averaged over the dopant's orientations. It includes the free carriers' own effect. The bands below are at the undoped lattice, and the gap's further change is the undoped host's under this strain, in r²SCAN.", "known_error": "Against measured lattices, for 17 dopants in Si, Ge, diamond, GaAs, GaSb and two oxides, the median error in the strain over the dopants' density was 0.25 Å³, or 9%, with every sign right, which passed our check. In those oxides, Nb's in SrTiO₃ was 1% too large, and Sn's in In₂O₃ 37% too small. It has no layered host.", "mean_linear_strain_percent": 0.32, "linear_strain_over_the_dopants'_density_ang3": 3.05, "gap's_further_change_eV": -0.022}, "bands": {"method": "Each method is a self-consistent run in VASP 6.6.1 (our patched build) on the structure above, with a Gaussian smearing of 0.08 eV and no spin–orbit coupling. Our own script unfolds its orbitals by projecting them on the host's Bloch states. A doped cell's band edge is where most of the weight of the host's edge state has gone, so the dopant's own states may lie in the gap beyond it. Where the dopant splits degenerate states, an edge or valley is the mean of those that fold onto one k-point of the cell. Changes are from the same cell with no dopant, and an edge's own shift is against the mean potential at the cores of the host's atoms beyond the dopant's neighbours. A share on an atom is that of the weight within all the atoms' spheres. Carriers count as free where over half of their orbital (or 35%, if that gives a whole number of them) lies on the host's few states nearest the edge, or nearly all on its nearest dozen, and the edge itself holds some. Two filled orbitals that share one such state evenly count as one. The plane waves reach 430 eV, with the PAW files Hf_pv, O_GW, Sr_sv and Ti_sv. The array folds host states near the conduction edge onto each other, and the dopant's self-consistent potential mixes them. The scattering potential is the root-mean-square matrix element between those that first become nearly level, about 0.09 eV from the edge and 0.80 Å⁻¹ apart, times the cell's volume. Where a second band is nearly level at the same wavevector, the mean includes the element with it too, which may be zero by symmetry. In the Born approximation the rate of scattering between them goes as its square. It isn't a mobility, and says nothing of scattering between other states. It's left out where the dopant mixes them strongly with further levels.", "known_error": "For 11 isovalent dopants in tetrahedral hosts and In₂O₃, HSE06's change of gap, with the lattice free, always had the measured sign, and a median error of 0.02 eV, or 18% (15 to 34% in the meta-GGAs). It missed our check on the differences between one host's dopants. In our tests on F in ZnO and Al in Si, a cutoff of 620 eV with finer grids moved the meta-GGAs' change of gap, Fermi level and mass by at most 1%. For Al in 54 atoms of Si, a finer k-mesh moved HSE06's by 3%, 1% and under 1%. The array's shape matters. For 147 dopants in two shapes of cell, scaled to one concentration, r²SCAN's change of gap differed by a median of 0.012 eV (28% of it), and for one in ten by over 0.04 eV, or more than its own size.", "HSE06, a screened hybrid": {"k_mesh": "2×2×2, through Γ", "spin": "It was run without spin.", "outcome": "It gives no free carriers.", "undoped_gap_eV": 3.306, "gap_change_eV": 0.07, "conduction_edge": {"shift_eV": 0.046, "weight_kept_percent": 88, "on_the_dopant_percent": 0.7, "split_between": [{"shift_eV": 0.046, "weight_percent": 88}, {"shift_eV": 0.298, "weight_percent": 10}]}, "valence_edge": {"shift_eV": -0.024, "weight_kept_percent": 100, "on_the_dopant_percent": 0.0}, "gap_between_the_cell's_filled_and_empty_bands_at_the_k_points_run_eV": 3.376, "conduction_band_at_the_level_that_one_electron_for_each_dopant_would_reach": {"slope_over_the_undoped_band's": 1.0, "at_each_pair_of_k_points": [0.97, 1.0, 1.01, 1.01], "with_only_the_seven_nearest_put_down_to_the_array": 1.0, "with_the_array's_own_slowing": 0.98, "weight_kept_percent": 82, "on_the_dopant_percent": 1.3, "mostly_in_its_shell": "d", "on_the_replaced_atom_when_undoped_percent": 6.1}, "scattering_potential_for_electrons_eV_ang3": 75.0}, "r²SCAN, a meta-GGA": {"k_mesh": "6×6×6, through Γ", "spin": "It was run without spin.", "outcome": "It gives no free carriers.", "undoped_gap_eV": 2.279, "gap_change_eV": 0.063, "conduction_edge": {"shift_eV": 0.04, "weight_kept_percent": 86, "on_the_dopant_percent": 0.6, "split_between": [{"shift_eV": 0.04, "weight_percent": 86}, {"shift_eV": 0.268, "weight_percent": 12}]}, "valence_edge": {"shift_eV": -0.023, "weight_kept_percent": 100, "on_the_dopant_percent": 0.0}, "gap_between_the_cell's_filled_and_empty_bands_at_the_k_points_run_eV": 2.341, "conduction_band_at_the_level_that_one_electron_for_each_dopant_would_reach": {"slope_over_the_undoped_band's": 1.0, "at_each_pair_of_k_points": [0.97, 1.0, 1.01, 1.01], "with_only_the_seven_nearest_put_down_to_the_array": 1.0, "with_the_array's_own_slowing": 0.98, "weight_kept_percent": 80, "on_the_dopant_percent": 1.2, "mostly_in_its_shell": "d", "on_the_replaced_atom_when_undoped_percent": 6.1}, "scattering_potential_for_electrons_eV_ang3": 73.0}, "TASK, a meta-GGA made for band gaps": {"k_mesh": "6×6×6, through Γ", "spin": "It was run without spin.", "outcome": "It gives no free carriers.", "undoped_gap_eV": 2.707, "gap_change_eV": 0.065, "conduction_edge": {"shift_eV": 0.044, "weight_kept_percent": 83, "on_the_dopant_percent": 0.4, "split_between": [{"shift_eV": 0.044, "weight_percent": 82}, {"shift_eV": 0.258, "weight_percent": 16}]}, "valence_edge": {"shift_eV": -0.021, "weight_kept_percent": 100, "on_the_dopant_percent": 0.0}, "gap_between_the_cell's_filled_and_empty_bands_at_the_k_points_run_eV": 2.769, "conduction_band_at_the_level_that_one_electron_for_each_dopant_would_reach": {"slope_over_the_undoped_band's": 1.0, "at_each_pair_of_k_points": [0.96, 1.0, 1.01, 1.0], "with_only_the_seven_nearest_put_down_to_the_array": 1.0, "with_the_array's_own_slowing": 0.98, "weight_kept_percent": 76, "on_the_dopant_percent": 1.0, "mostly_in_its_shell": "d", "on_the_replaced_atom_when_undoped_percent": 6.1}, "scattering_potential_for_electrons_eV_ang3": 76.0}, "LAK, a meta-GGA made for gaps and bonding": {"k_mesh": "6×6×6, through Γ", "spin": "It was run without spin.", "outcome": "It gives no free carriers.", "undoped_gap_eV": 2.494, "gap_change_eV": 0.065, "conduction_edge": {"shift_eV": 0.041, "weight_kept_percent": 86, "on_the_dopant_percent": 0.5, "split_between": [{"shift_eV": 0.041, "weight_percent": 86}, {"shift_eV": 0.272, "weight_percent": 13}]}, "valence_edge": {"shift_eV": -0.023, "weight_kept_percent": 100, "on_the_dopant_percent": 0.0}, "gap_between_the_cell's_filled_and_empty_bands_at_the_k_points_run_eV": 2.557, "conduction_band_at_the_level_that_one_electron_for_each_dopant_would_reach": {"slope_over_the_undoped_band's": 1.0, "at_each_pair_of_k_points": [0.96, 1.0, 1.01, 1.0], "with_only_the_seven_nearest_put_down_to_the_array": 1.0, "with_the_array's_own_slowing": 0.98, "weight_kept_percent": 79, "on_the_dopant_percent": 1.1, "mostly_in_its_shell": "d", "on_the_replaced_atom_when_undoped_percent": 6.1}, "scattering_potential_for_electrons_eV_ang3": 75.0}, "agreement": "The methods agree on the number of free carriers. At the undoped lattice the gap widens in HSE06, r²SCAN, TASK and LAK."}, "run_times": ["PBEsol relaxation of a doped cell in VASP, 6 runs (80 atoms): 559 to 1,925 s each on 8 vCPUs (AMD EPYC, Intel Xeon).", "r²SCAN relaxation of a doped cell in VASP (80 atoms): 695 s on 16 vCPUs (Intel Xeon).", "r²SCAN relaxation of a doped cell in VASP (80 atoms): 6,493 s on 32 vCPUs (Intel Xeon).", "r²SCAN stress of the doped cell in VASP (80 atoms): 1,885 s on 32 vCPUs (AMD EPYC).", "r²SCAN stress of the undoped cell in VASP (80 atoms): 1,286 s on 32 vCPUs (AMD EPYC).", "r²SCAN bands of the doped cell in VASP (80 atoms): 1,923 s on 32 vCPUs (AMD EPYC).", "r²SCAN bands of the undoped cell in VASP (80 atoms): 695 s on 32 vCPUs (AMD EPYC).", "TASK bands of the doped cell in VASP (80 atoms): 1,363 s on 32 vCPUs (AMD EPYC).", "TASK bands of the undoped cell in VASP (80 atoms): 1,466 s on 32 vCPUs (Intel Xeon).", "LAK bands of the doped cell in VASP (80 atoms): 1,642 s on 32 vCPUs (AMD EPYC).", "LAK bands of the undoped cell in VASP (80 atoms): 1,266 s on 32 vCPUs (AMD EPYC).", "HSE06 bands of the doped cell in VASP (80 atoms): 11,755 s on 32 vCPUs (Intel Xeon).", "HSE06 bands of the undoped cell in VASP (80 atoms): 11,108 s on 32 vCPUs (AMD EPYC)."]}